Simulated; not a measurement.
{"formula": "Sc5AuZn4", "space_group": "P4/mmm", "property": "electric field gradients and quadrupole couplings", "method": {"name": "r²SCAN", "program": "dft", "known_error": "These runs use's own PAW data, which differ from the ground state's."}, "notes": ["The gradients are for atoms at rest. Vzz is the tensor's principal value of largest size. A coupling is the size of eQVzz/h, for the isotope's tabulated quadrupole moment Q (Stone, IAEA, INDC(NDS)-0833, 2021). A site's number counts its element's sites in the structure's order.", "Spin–orbit coupling is left out, which can move the gradients at and beside Au. In our tests it moved some heavy elements' by next to nothing, and Bi's in Bi₂Se₃ by over half."], "values": {"sites": {"Sc1": {"Vzz_1e21_V_per_m2": -0.13, "asymmetry": 0.0, "isotope": "45Sc", "quadrupole_coupling_size_MHz": 0.689, "highest_NQR_line_MHz": 0.148}, "Sc2": {"Vzz_1e21_V_per_m2": 0.2, "asymmetry": 0.0, "isotope": "45Sc", "quadrupole_coupling_size_MHz": 1.09, "highest_NQR_line_MHz": 0.234}, "Sc3": {"Vzz_1e21_V_per_m2": -0.04, "asymmetry": 0.0, "isotope": "45Sc", "quadrupole_coupling_size_MHz": 0.219, "highest_NQR_line_MHz": 0.047}, "Au": {"Vzz_1e21_V_per_m2": -10.4, "asymmetry": 0.0, "Vzz_axis": "along c", "isotope": "197Au", "quadrupole_coupling_size_MHz": 137, "highest_NQR_line_MHz": 68.5}, "Zn1": {"Vzz_1e21_V_per_m2": -0.07, "asymmetry": 0.0, "isotope": "67Zn", "quadrupole_coupling_size_MHz": 0.213, "highest_NQR_line_MHz": 0.064}, "Zn2": {"Vzz_1e21_V_per_m2": 1.1, "asymmetry": 0.0, "isotope": "67Zn", "quadrupole_coupling_size_MHz": 3.25, "highest_NQR_line_MHz": 0.976}}}, "structure": {"cell": {"a": 3.35, "c": 16.61}, "sites": [["Sc", "1a", 0, 0, 0], ["Sc", "2g", 0, 0, 0.1992], ["Sc", "2g", 0, 0, 0.398], ["Au", "1d", 0.5, 0.5, 0.5], ["Zn", "2h", 0.5, 0.5, 0.1002], ["Zn", "2h", 0.5, 0.5, 0.2962]], "relaxed_in": "r²SCAN", "starting_structure": "a calculated one from the Alexandria database"}, "ground_state": {"method": "r²SCAN", "program": "dft", "energy_above_hull_meV_per_atom": 3, "magnetic_order": "none"}, "notes_on_the_results": {"notes": ["By Löwdin's projections in the DFT code, Au's d orbitals hold 9.59 electrons, and dxy + dx²−y² − (dxz + dyz)/2 − dz² is +0.01, with z along the axis of Vzz. These counts move charge from anions to cations, so they compare only between sites with like neighbours, and to about 0.03 electron. A positive imbalance makes Vzz more positive, but uneven p orbitals, which aren't counted, often outweigh it.", "The gradient at Au is less sure than the known error says. Those of linear gold(I) were 11 to 38% too small, and those of square-planar gold(III) up to 1.9 mm/s off, most of all where the measured one is near zero.", "At Sc1, Sc2, Sc3, Zn1 and Zn2, a coarser mesh of k-points may change the gradient by up to a quarter, or by 0.04 × 10²¹ V/m² where it is small."]}, "run_times": {"this_property": ["r²SCAN single point with electric field gradients (10 atoms, 2,166 k-points): 32 s on 4 vCPUs (AMD EPYC).", "r²SCAN single point with electric field gradients on a coarser k-mesh as a check (10 atoms, 1,024 k-points): 52 s on 4 vCPUs (Intel Xeon).", "r²SCAN single point (10 atoms, 484 k-points): 28 s on 4 vCPUs (AMD EPYC).", "Together these used 7.5 vCPU-minutes."]}}